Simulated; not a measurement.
{"formula": "Sr2LaSbO6", "space_group": "P2_1/c", "property": "electric field gradients and quadrupole couplings", "method": {"name": "r²SCAN", "program": "dft", "known_error": "In our tests on 74 crystals, 83 quadrupole couplings of various elements lay typically 10% from the measured ones, and within 25% four times in five, though small ones can be far off."}, "notes": ["The gradients are for atoms at rest. Vzz is the tensor's principal value of largest size. A coupling is the size of eQVzz/h, for the isotope's tabulated quadrupole moment Q (Stone, IAEA, INDC(NDS)-0833, 2021). A site's number counts its element's sites in the structure's order.", "Spin–orbit coupling is left out, which can move the gradients at and beside Sb. In our tests it moved some heavy elements' by next to nothing, and Bi's in Bi₂Se₃ by over half.", "The remaining notes are on the crystal's structure and ground state.", "The gap in r²SCAN is typically 20 to 30% too narrow, by our tests."], "caution": "Some of these results are doubtful; see the notes after them.", "structure": {"cell": {"a": 5.907, "b": 6.055, "c": 10.265, "beta": 124.68}, "sites": [["Sr", "4e", 0.2619, 0.0444, 0.7494], ["La", "2a", 0, 0, 0], ["Sb", "2d", 0.5, 0, 0.5], ["O", "4e", 0.1792, 0.0367, 0.2742], ["O", "4e", 0.2746, 0.6858, 0.0464], ["O", "4e", 0.3758, 0.2289, 0.0556]], "relaxed_in": "r²SCAN", "starting_structure": "a calculated one from the Materials Project"}, "values": {"sites": {"Sr": {"Vzz_1e21_V_per_m2": -5.29, "asymmetry": 0.13, "isotope": "87Sr", "quadrupole_coupling_size_MHz": 39.0, "highest_NQR_line_MHz": 6.49}, "La": {"Vzz_1e21_V_per_m2": 4.06, "asymmetry": 0.63, "isotope": "139La", "quadrupole_coupling_size_MHz": 20.2, "highest_NQR_line_MHz": 4.16}, "Sb": {"Vzz_1e21_V_per_m2": 1.28, "asymmetry": 0.91, "Vzz_axis": "at 74° to its shortest bond (to O)", "isotope": "121Sb", "quadrupole_coupling_size_MHz": 16.8, "highest_NQR_line_MHz": 4.5}, "O1": {"Vzz_1e21_V_per_m2": 7.12, "asymmetry": 0.15, "isotope": "17O", "quadrupole_coupling_size_MHz": 4.4, "highest_NQR_line_MHz": 1.32}, "O2": {"Vzz_1e21_V_per_m2": 6.72, "asymmetry": 0.33, "isotope": "17O", "quadrupole_coupling_size_MHz": 4.16, "highest_NQR_line_MHz": 1.22}, "O3": {"Vzz_1e21_V_per_m2": 6.86, "asymmetry": 0.36, "isotope": "17O", "quadrupole_coupling_size_MHz": 4.25, "highest_NQR_line_MHz": 1.24}}}, "ground_state": {"method": "r²SCAN", "program": "dft", "energy_above_hull_meV_per_atom": 0, "magnetic_order": "none"}, "notes_on_the_results": {"notes": ["By Löwdin's projections, Sb's p orbital along the axis of Vzz holds 0.59 electrons, and the two across it 0.60 each on average. These counts move charge from anions to cations, so they compare only between sites with like neighbours, and to about 0.03 electron. So small an imbalance says little about the gradient.", "Where the asymmetry is near 1, Vzz's sign and axis say little.", "The remaining notes are on the crystal's structure and ground state.", "Learned potentials relaxed some other structures of this formula and put them higher, and DFT didn't calculate them, so one may still be lower."]}, "run_times": {"this_property": ["r²SCAN single point with electric field gradients (20 atoms, 140 k-points): 8 s on 16 vCPUs (AMD EPYC).", "r²SCAN single point (20 atoms, 140 k-points): 18 s on 16 vCPUs (AMD EPYC).", "Together these used 6.9 vCPU-minutes."]}}